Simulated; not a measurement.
{"formula": "SrLaS2F", "space_group": "P4/nmm", "property": "electric field gradients and quadrupole couplings", "method": {"name": "r²SCAN", "program": "dft", "known_error": "In our tests on 74 crystals, 83 quadrupole couplings of various elements lay typically 10% from the measured ones, and within 25% four times in five, though small ones can be far off."}, "notes": ["The gradients are for atoms at rest. Vzz is the tensor's principal value of largest size. A coupling is the size of eQVzz/h, for the isotope's tabulated quadrupole moment Q (Stone, IAEA, INDC(NDS)-0833, 2021). A site's number counts its element's sites in the structure's order."], "values": {"sites": {"Sr": {"Vzz_1e21_V_per_m2": 3.63, "asymmetry": 0.0, "isotope": "87Sr", "quadrupole_coupling_size_MHz": 26.8, "highest_NQR_line_MHz": 4.46}, "La": {"Vzz_1e21_V_per_m2": -9.45, "asymmetry": 0.0, "Vzz_axis": "along c (towards a neighbouring S)", "isotope": "139La", "quadrupole_coupling_size_MHz": 47.1, "highest_NQR_line_MHz": 10.1}, "S1": {"Vzz_1e21_V_per_m2": -1.71, "asymmetry": 0.0, "isotope": "33S", "quadrupole_coupling_size_MHz": 2.87, "highest_NQR_line_MHz": 1.44}, "S2": {"Vzz_1e21_V_per_m2": -3.94, "asymmetry": 0.0, "isotope": "33S", "quadrupole_coupling_size_MHz": 6.6, "highest_NQR_line_MHz": 3.3}, "F": {"Vzz_1e21_V_per_m2": 0.3, "asymmetry": 0.0}}}, "structure": {"origin_choice": 2, "cell": {"a": 4.125, "c": 14.277}, "sites": [["Sr", "2c", 0.25, 0.25, 0.0972], ["La", "2c", 0.25, 0.25, 0.6278], ["S", "2c", 0.25, 0.25, 0.4072], ["S", "2c", 0.25, 0.25, 0.8104], ["F", "2a", 0.75, 0.25, 0]], "relaxed_in": "r²SCAN", "starting_structure": "a calculated one from the Alexandria database"}, "ground_state": {"method": "r²SCAN", "program": "dft", "energy_above_hull_meV_per_atom": 122, "magnetic_order": "none"}, "notes_on_the_results": {"notes": ["The remaining notes are on the crystal's structure and ground state.", "At its size, the gap in r²SCAN is typically 20 to 40% too narrow, by our tests, and can be under half the real one."]}, "run_times": {"this_property": ["r²SCAN single point with electric field gradients (10 atoms, 243 k-points): 9 s on 4 vCPUs (AMD EPYC)."]}}